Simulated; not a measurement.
{"formula": "Sr2Ru3O10", "space_group": "P-1", "property": "magnetic ground state among collinear orders", "method": {"name": "r²SCAN", "program": "dft", "known_error": "On insulators without a U in our tests, it told rightly whether a magnet has a net moment or is an antiferromagnet in 124 of 135, missed measured ordered moments by 0.4 μB on average, and gave an order to 9 of 22 that really have none. Its competing phases and elements may have used one too. Put on one zero, their energies agreed within 0.13 meV per atom in nine of ten, but about one magnetic run in fifty ended in another state."}, "notes": ["The moments are spins alone, and a site's is that within a sphere whose radius is about 0.4 of its atom's shortest bond. That holds only a third to three quarters of a 4d or 5d ion's spin.", "A label such as Ru1 counts that element's sites, in the structure's order."], "caution": "Some of these results are doubtful; see the notes after them.", "structure": {"cell": {"a": 5.69, "b": 7.698, "c": 9.467, "alpha": 69.17, "beta": 73.08, "gamma": 89.65}, "sites": [["Sr", "2i", 0.1117, 0.7286, 0.2799], ["Sr", "2i", 0.2124, 0.3031, 0.0789], ["Ru", "2i", 0.2641, 0.0022, 0.4993], ["Ru", "2i", 0.3165, 0.9743, 0.8676], ["Ru", "2i", 0.4098, 0.5181, 0.6687], ["O", "1a", 0, 0, 0], ["O", "1d", 0.5, 0, 0], ["O", "2i", 0.0139, 0.1659, 0.4668], ["O", "2i", 0.1217, 0.5369, 0.7961], ["O", "2i", 0.1485, 0.9702, 0.721], ["O", "2i", 0.2798, 0.721, 0.9685], ["O", "2i", 0.2841, 0.5067, 0.5036], ["O", "2i", 0.36, 0.0271, 0.2772], ["O", "2i", 0.3601, 0.2571, 0.7726], ["O", "2i", 0.3705, 0.4599, 0.2363], ["O", "2i", 0.4774, 0.8, 0.5481]], "relaxed_in": "r²SCAN", "starting_structure": "a calculated one from the Alexandria database"}, "values": {"magnetic_order": "antiferromagnetic", "kind_of_order_is_decided_in_this_method": true, "net_moment_μB_per_formula_unit": 0.0, "site_moments_μB": {"Ru1": [1.12, -1.12], "Ru2": [1.17, -1.17], "Ru3": [0.74, -0.74], "O6": [0.31, -0.31], "O9": [0.07, -0.07], "O5": [0.03, -0.03], "O8": [0.15, -0.15], "O4": [0.16, -0.16], "O10": [0.12, -0.12]}, "list_of_orders": [{"order": "spins opposed in none of the Ru–Ru pairs at 2.69 Å, all at 3.00 Å, all at 3.17 Å, all at 3.50 Å, all at 3.68 Å, half at 3.87 Å and all at 3.90 Å", "energy_meV_per_magnetic_atom": -39}, {"order": "spins opposed in none of the Ru–Ru pairs at 2.69 Å, none at 3.00 Å, all at 3.17 Å, all at 3.50 Å, all at 3.68 Å, all at 3.87 Å and all at 3.90 Å", "energy_meV_per_magnetic_atom": -37}, {"order": "the ground state's order (spins opposed in all of the Ru–Ru pairs at 2.69 Å, all at 3.00 Å, all at 3.17 Å, half at 3.50 Å, half at 3.68 Å, all at 3.87 Å and all at 3.90 Å)", "energy_meV_per_magnetic_atom": -28}, {"order": "spins opposed in none of the Ru–Ru pairs at 2.69 Å, none at 3.00 Å, none at 3.17 Å, all at 3.50 Å, all at 3.68 Å, all at 3.87 Å and none at 3.90 Å", "energy_meV_per_magnetic_atom": -26}, {"order": "spins opposed in none of the Ru–Ru pairs at 2.69 Å, none at 3.00 Å, none at 3.17 Å, all at 3.50 Å, none at 3.68 Å, none at 3.87 Å and all at 3.90 Å", "energy_meV_per_magnetic_atom": 0}]}, "ground_state": {"method": "r²SCAN", "program": "dft", "energy_above_hull_meV_per_atom": 47}, "notes_on_the_results": {"notes": ["By their coarse meshes of k-points, the list's energies can be several meV off.", "The crystal's relaxation began in space group C2/m with 30 atoms in the primitive cell, and didn't keep that symmetry.", "Spins are opposed in all of the Ru1–Ru1 pairs at 2.69 Å and in all at 3.00 Å. The pairs that O bridges at over 140° are Ru–O–Ru at 3.82 to 3.90 Å (176 to 180°), all opposed.", "No state is clearly lower than this one, of those found from 45 collinear starts. The list's distances and energies, per Ru, are from rougher runs with fewer k-points, on the structure relaxed from parallel spins. With the two compared states relaxed and with the full k-points, this state lies 50 meV per Ru below the state that parallel spins led to. Some spins of a parallel start turned over by themselves, so there is no relaxed parallel state to compare with. The list leaves out further states, from −23 up.", "Without a U, the gap in r²SCAN of a compound with moments on an open d shell can be several times too narrow.", "The ground state leaves out spin–orbit coupling, which is strong on Ru, and can change or remove the moments, and with them the order and any gap."]}}